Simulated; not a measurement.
{"formula": "AgBiF4", "space_group": "P4/mmm", "property": "point defect", "of": {"defect": "Sr on Ag's site"}, "method": {"name": "r²SCAN supercell at one k-point, searched from several starting structures in PBEsol, corrected for its size, and set against HSE06's band edges", "program": "VASP 6.6.1, with our DFT code for the band edges and the permittivity, and pydefect 0.10.1 for the correction"}, "notes": ["Charges from +1 to −1 were calculated, in a supercell of 48 atoms whose images lie 9.8 Å apart. There, at one mean-value k-point, away from Γ, VASP relaxed nine defect structures with PBEsol, and then, with r²SCAN, the best at each charge that the defect held. A relaxation stops, often at its first step in the second functional, once it is predicted to gain under 4 meV more in the first or 8 meV in the second, and that gain is counted. One that runs out of steps may have up to 50 meV left. The size correction (after Kumagai and Oba) uses a static permittivity of 9 to 75 by axis.", "Only the nearest neighbours are listed, so longer bonds may be left out. In such a compound of Bi, HSE06's gap may be too wide as well as too narrow, and the levels' depths err with it. The edges' error also passes into the formation energies of charged states, and of those with a shallow or localised carrier.", "The remaining notes are on the crystal's structure and ground state.", "r²SCAN puts Cu's and Ag's filled d levels too high, so such a compound's gap is typically 1 to 2 eV too narrow, and can close.", "With spin–orbit coupling a gap in r²SCAN is usually too narrow, so it needn't be nearer the real one than the gap without."], "caution": "Some of these results are doubtful; see the notes after them.", "values": {"host_band_gap_eV": 3.81, "stable_charges": [1, 0], "transition_levels": [{"charges": "+1/0", "above_valence_band_eV": 3.8, "below_conduction_band_eV": 0.01, "kind": "shallow donor"}], "formation_energy_with_fermi_level_at_valence_band_top_eV": {"+1": -1.11, "0": 2.69}, "formation_energy_with_fermi_level_in_mid_gap_eV": 0.79, "growth_for_these_energies": {"favours_the_defect": "most", "chemical_potentials_from_elements_at_0_K_eV": {"Sr": -8.76, "Ag": -0.31}, "in_equilibrium_with": ["the phases into which the crystal would decompose, in its place", "solid AgF from our own calculations", "solid AgBi₄F₁₃ (structure by analogy)", "solid Ag₅F₄ from our own calculations", "solid Sr₄Bi₃F₁₇ (structure by analogy)"]}}, "structure": {"cell": {"a": 3.957, "c": 5.816}, "sites": [["Ag", "1a", 0, 0, 0], ["Bi", "1d", 0.5, 0.5, 0.5], ["F", "4i", 0, 0.5, 0.2734]], "relaxed_in": "r²SCAN", "starting_structure": "a calculated one, made by putting other elements into a structure from the Materials Project or the Crystallography Open Database and relaxing it with the learned potential PET-OMat"}, "ground_state": {"method": "r²SCAN", "program": "our DFT code", "energy_above_hull_meV_per_atom": 19, "magnetic_order": "none"}, "notes_on_the_results": {"notes": ["Aligned by the mean electrostatic potential, HSE06's valence-band top lies 1.08 eV below r²SCAN's, and its conduction-band bottom 0.45 eV above r²SCAN's, whose gap is 2.28 eV with the supercell's settings. These values leave out spin–orbit coupling, which narrows the ground state's gap by 0.49 eV. Unless it is said below, a deep level stays put while those edges move, so its depth changes by that edge's shift.", "The level (+1/0) is shallow: no deeper state of its electron was found by a search that began in PBEsol, and a hydrogen-like model with a calculated band mass of 0.51 free-electron masses binds it by under 0.01 eV.", "At a charge of +1, it has 8 F at 2.50 Å, where Ag had 8 F at 2.54 Å.", "These energies put the crystal 19 meV per atom above its competing phases of other formulas, which is within the functional's error, so it is taken as level with them, which narrows the chemical potentials' range or fixes them.", "At a charge of −1 the extra electrons spread widely from each of the search's usual starting structures that settled in PBEsol, whose conduction band lies too low. So three distorted starting structures were relaxed again at a k-point where that band lies 0.80 eV higher. None gave a settled structure with those electrons localised in the gap. A DX centre isn't ruled out.", "F₂ is taken as no richer than at 1000 K and 1 bar, and all else is at 0 K. With the Fermi level less than 1.11 eV above the valence-band top its energy is below zero, so it would form until it had pushed the Fermi level back."], "on_the_method": {"known_error": "Twenty donors' levels were 0.15 eV from measured ones on average, but the seven deeper than 0.1 eV were 0.4 off and the worst 1.4; formation energies were 0.5 eV off for Schottky and Frenkel pairs, nearly all in halides, and a like calculation of neutral oxygen vacancies was 0.8 eV off."}}, "run_times": {"this_property": ["Our DFT code, r²SCAN single point, 2 runs (6 atoms): 4 s (96 k-points) and 6 s (392 k-points) on 4 vCPUs (AMD EPYC).", "Our DFT code, HSE06 single point with band energies (6 atoms, 108 k-points, bands at 2 k-points): 16 s on 16 vCPUs (Intel Xeon).", "Our DFT code, r²SCAN single point with band energies (6 atoms, 216 k-points, bands at 4 k-points): 4 s on 4 vCPUs (AMD EPYC).", "Our DFT code, r²SCAN DFPT Γ-point phonons, permittivity and Born charges with their ground state (6 atoms, 150 k-points, further k-points of its own for the field's response): 51 s on 4 vCPUs (Intel Xeon).", "pydefect, finite-size charge corrections, 8 runs: 2 to 3 s each on 4 vCPUs (Intel Xeon), summing to 19 s.", "Its runs, timed or not, include those on the perfect crystal, and any on an element, but not those behind its hull of competing phases."]}}